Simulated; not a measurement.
{"formula": "CuF2", "space_group": "Pbcn", "property": "refractive index and optical absorption", "method": {"name": "r²SCAN by independent particles, moved to HSE06's gap, without excitons, local fields, phonons or spin–orbit coupling", "program": "dft", "known_error": "We have no test on magnets, and in our tests on 54 other crystals with direct gaps over 1.2 eV, it missed the refractive index measured below the gap by 3% on average."}, "notes": ["The onsets share the error of HSE06's gap. In our tests on 44 magnetic insulators of 3d metals, HSE06 missed the measured gap, mostly an edge of absorption, by 0.7 eV on average, and was usually too wide.", "Coordinates of k are in the reciprocal axes of the conventional cell.", "The remaining notes are on the crystal's structure and ground state.", "r²SCAN can choose the wrong magnetic order, or give one to a crystal that really has none."], "caution": "Some of these results are doubtful; see the notes after them.", "structure": {"cell": {"a": 4.493, "b": 5.35, "c": 5.671}, "sites": [["Cu", "4c", 0, 0.1559, 0.25], ["F", "8d", 0.2433, 0.1006, 0.615]], "relaxed_in": "r²SCAN", "starting_structure": "a calculated one from the Open Quantum Materials Database"}, "values": {"refractive_index_at_long_wavelengths": 1.62, "electronic_permittivity": 2.62, "refractive_index_at_589_nm": 1.64, "refractive_index_at_589_nm_by_polarisation": {"along a": 1.66, "along b": 1.7, "along c": 1.57}, "birefringence_at_long_wavelengths": 0.119, "birefringence_at_589_nm": 0.13, "abbe_number": 34, "onset_of_direct_absorption_at_1_per_μm_eV": 4.92, "onset_above_band_gap_eV": 0.07, "onset_of_direct_absorption_at_10_per_μm_eV": 4.98, "direct_absorption_at_589_nm_per_μm": 0, "efficiency_of_an_ideal_solar_cell_0.5_μm_thick_by_direct_absorption_percent": 0.0}, "ground_state": {"method": "r²SCAN", "program": "dft", "energy_above_hull_meV_per_atom": 7, "magnetic_order": "antiferromagnetic"}, "notes_on_the_results": {"notes": ["Every transition is moved up by 3.38 eV, which makes the least direct gap 4.92 eV, as in HSE06. The band gap in HSE06 is 4.85 eV, and without phonons nothing is absorbed between the two.", "The transition across r²SCAN's least direct gap, at a point near k = (0.19, 0.5, 0), is weak: its Kane energy 2|p|²/m is 0.02 eV, as a mean over polarisations (0.00 along a, 0.00 along b and 0.06 along c). No transition at that point up to 3.0 eV higher has a mean Kane energy of 1 eV. But absorption is strong just above that gap, so the transition across the least direct gap doesn't describe the edge.", "The polarisations' onsets lie close together: their spread, from where one reaches 1 per μm to where all do, is 0.04 eV.", "Up to 12 eV, the mean ε₂, smoothed by 0.1 eV, has 5 peaks, of which the lowest in energy and the most prominent are 1.7 at 5.2 eV, 1.9 at 5.8 eV, 2.9 at 6.6 eV and 1.4 at 9.7 eV.", "The shift exceeds the gap that it corrects, so the strength of the absorption near the edge is uncertain. Where that absorption is strong, the index is uncertain too, even at long wavelengths. In a magnet one shift for all transitions is crude, and those within an ion's own shell, which colour many such crystals, are missing.", "The remaining notes are on the crystal's structure and ground state.", "The crystal lies 7 meV per atom above another structure of this formula, a measured one (COD 1533167) in space group P2_1/c.", "Without a U, the gap in r²SCAN of a compound with moments on an open d shell can be several times too narrow."]}, "run_times": {"this_property": ["HSE06 single point with band energies (12 atoms, 54 k-points, bands at 8 k-points, spin-polarised): 33 s on 16 vCPUs (AMD EPYC).", "r²SCAN single point with independent-particle optics (12 atoms, 300 k-points, 150-point k-mesh for the optics, 99 bands, k·p interpolation between the k-points, spin-polarised): 1.7 min on 4 vCPUs (AMD EPYC).", "r²SCAN single point with independent-particle optics (12 atoms, 300 k-points, 1 k-point for the optics, 17 empty bands, spin-polarised): 2.2 min on 4 vCPUs (AMD EPYC).", "Together these used 24 vCPU-minutes."]}}